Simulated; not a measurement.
{"step": "Al(C2H5)3* + RuCl2(CO)3* → Al(C2H5)3Cl* + RuCl(CO)3*", "face": "RuAl(100)", "about": "Part of a network of reactions for the thermal atomic layer deposition of RuAl on itself. The slab was cut from the crystal at rev-vdW-DF2's lattice (a = 2.993 Å), and is 8.8 Å thick, with its lowest 57% of atoms held and Al outermost. In rev-vdW-DF2 it had the lowest surface energy of 8 endings of 5 low-index faces that aren't polar, each in its smallest cell, at chemical potentials midway between those of the film's equilibria with its two neighbouring solids. In rev-vdW-DF2's tests of this slab with Cl, CO and an adatom, a finer k-mesh than the energies' moved an energy of adsorption by up to 0.02 eV (0.9%), a wider cell (where the site was the same) by 0.02 eV (0.9%), and more held layers by 0.02 eV (1.2%), where the percentages are of those energies' mean size.", "method": "Plane-wave PAW DFT in our DFT code. rev-vdW-DF2 made the structures and vibrations, from starts that learned potentials proposed, and r²SCAN+rVV10, optB88-vdW and RPBE are single points on those structures. optB88-vdW is close kin to rev-vdW-DF2, so their agreement shows little, and RPBE has no dispersion, so it binds large fragments too weakly. A star marks what is adsorbed. Each fragment is alone in its cell on a clean face, where a film that grows is crowded and rough. Energies are electronic, with no zero-point energy unless they say so. The slab is Al72Ru54, with its lowest 72 atoms held, in a cell of 1.61 nm² by 27.5 Å, with a dipole correction. Its k-mesh is 2×2 shifted for structures and 3×3 for energies, which are extrapolated from a Gaussian smearing of 0.2 eV. Each energy had a search for lower electronic states. rev-vdW-DF2's also tested for a magnet, and the other methods have spin only where it found one. Wavenumbers are with the slab held still, so by the reduced mass the stretch of a bond to one of its atoms is too low, by up to about half where that atom is much the lighter. Reactants and products are each at their lowest found, and apart, from runs that aren't among those timed here. For a metal complex that any cycle doses, a whole silane, H2, O2, O3 and N2O, that is only among the forms in which it lands from the gas. Atoms count as bonded within 1.22 times the sum of their covalent radii plus 0.1 Å, and hollows of different stacking aren't told apart.", "search": "The learned potential PET-MAD began 18 scans and 40 guesses with the bonds half made, and refined the lowest, which it also tried at 24 other places. Another learned potential climbed from 32 copies of the lowest tops. DFT tried 1 of the lowest paths, and a lower one may exist. Moves between sites and conformers are taken to be faster than the step. One calculator jumped between all these structures, which is the likely cause of any warning on its trajectory's energy.", "known_errors": ["Against 15 barriers of small molecules on Ru, Rh, Ir and NiAl, derived from measurements (three are those of functionals that match molecular beams, one of them RPBE), the mean absolute error was 0.41 eV (46% of the mean size) in rev-vdW-DF2, 0.50 (55%) in r²SCAN+rVV10, 0.35 (39%) in optB88-vdW and 0.16 (18%) in RPBE. On average rev-vdW-DF2 put the 7 from the gas 0.56 eV (77%) too low, the 5 splittings on the surface 0.29 eV (31%) too low and the 3 recombinations 0.28 eV (22%) too high. In rev-vdW-DF2, 29 differences between them of over 0.2 eV (0.87 on average) were 58% off, and 86% had the right sign. So rev-vdW-DF2 missed our pass mark (0.2 eV and 25%, with differences under 50% off and 85% right in sign). RPBE met it. Trends between faces are barely tested. No measured case had a halogen, a precursor or a large ligand, or was on Mo or a silicide.", "In all 26 whole reactions that were checked against tabulated enthalpies (of metal halides, carbonyls and RuO₄), all four methods put the way from the gaseous precursor to the film too far uphill, by a mean 1.6 to 1.9 eV a molecule (47% to 57% of the mean size). Their spread doesn't show this error, and how it's shared among the steps is unknown.", "A random 162 steps were searched again on PET-MAD alone, about three times as hard and from another seed. In rev-vdW-DF2 its top was over 0.1 eV lower (about 14% of a typical barrier) in 24, and that much higher in 11. Only 10 of the lower ones were converged saddles that lead to the products, and those were at most 0.5 eV lower.", "As a test of the program alone, VASP made r²SCAN+rVV10 single points on the same structures for 1099 steps of smaller fragments without spin. Its barriers differed from our DFT code's by a mean 0.004 eV (0.6% of their mean size), and by at most 0.03."], "outcome": "On the lowest proposed path DFT couldn't converge this step's saddle, so the barrier is only an estimate, which may be too high or too low. The top is no stationary point: DFT relaxed it with its reacting coordinates held where PET-MAD's path was highest, and with springs on any other bond within the adsorbate that was about to part. ", "reaction_energy_eV": {"rev-vdW-DF2": -0.43, "r²SCAN+rVV10": -0.3, "optB88-vdW": -0.44, "RPBE": -0.47, "range": "0.17 eV, 41% of their mean size (0.14 eV without RPBE)", "signs": "agree"}, "in_rev-vdW-DF2": {"apart": {"Al(C2H5)3*": "Al to 4 Al and 1 Ru; C to 1 Al (×2)", "RuCl2(CO)3*": "Ru to 1 Al; O to 1 Al; Cl to 1 Al (×2)", "Al(C2H5)3Cl*": "C to 1 Al; Cl to 1 Al", "RuCl(CO)3*": "Ru to 3 Al and 1 Ru; C to 4 Al and 1 Ru; O to 2 Al; Cl to 1 Al"}, "at_the_top": {"bonds_to_the_slab_Å": {"Al1–Al(s)": [2.58, 2.6, 2.95, 3.0], "Al1–Ru(s)": [2.66], "C2–Al(s)": [2.27], "C9–Al(s)": [2.23], "Ru23–Al(s)": [2.77, 2.91, 3.13], "C26–Al(s)": [2.5], "C28–Al(s)": [2.15], "Cl30–Al(s)": [2.3], "Cl31–Al(s)": [2.31]}, "own_bonds_Å": {"Al1–C2": 2.17, "C2–C5": 1.53, "Al1–C9": 2.17, "C9–C12": 1.54, "Al1–C16": 2.0, "C16–C19": 1.54, "Ru23–C24": 1.89, "C24–O25": 1.15, "Ru23–C26": 1.85, "C26–O27": 1.17, "Ru23–C28": 1.99, "C28–O29": 1.19, "Ru23–Cl30": 2.54}, "bader_charge_e": -2.7, "bader_charges_e": {"Al1": 2.09, "C2": -0.81, "C5": 0.04, "C9": -0.84, "C12": 0.01, "C16": -0.65, "C19": 0.03, "Ru23": 0.43, "C24": 0.96, "O25": -1.1, "C26": 0.7, "O27": -1.14, "C28": 0.44, "O29": -1.12, "Cl30": -0.74, "Cl31": -0.83}, "work_function_eV": {"clean": 3.39, "with_it": 4.17}, "d_band_centre_of_the_bonded_atoms_when_clean_eV": -1.23, "largest_move_of_a_slab_atom_Å": 0.35, "wavenumbers_cm-1": "18i 25 41 47 51 55 64 73 77 83 90 94 98 125 130 134 141 153 170 181 186 195 206 208 224 227 235 240 253 260 266 286 327 330 362 390 405 417 427 443 461 462 516 528 536 559 590 594 881 893 912 936 951 956 975 986 992 1173 1184 1188 1198 1214 1238 1341 1355 1362 1365 1366 1391 1424 1435 1441 1446 1452 1458 1748 1870 2002 2822 2838 2839 2905 2911 2921 2924 2929 2965 2971 2973 2975 2982 2984 3009", "structure_Å": "Al1 0.00 0.00 1.74; C2 -2.02 -0.42 2.42; H3 -1.52 -1.19 3.04; H4 -2.79 -1.06 1.94; C5 -2.76 0.57 3.33; H6 -3.51 0.05 3.95; H7 -3.30 1.33 2.75; H8 -2.08 1.10 4.00; C9 0.17 2.04 2.45; H10 1.22 2.35 2.60; H11 0.05 1.33 3.30; C12 -0.78 3.21 2.81; H13 -0.79 3.41 3.89; H14 -1.82 3.02 2.50; H15 -0.44 4.14 2.33; C16 1.08 -1.16 2.97; H17 2.14 -1.20 2.67; H18 0.71 -2.20 2.81; C19 0.99 -0.82 4.47; H20 1.47 0.15 4.68; H21 1.49 -1.57 5.10; H22 -0.05 -0.75 4.82; Ru23 4.88 4.25 2.21; C24 4.74 4.00 4.08; O25 4.68 3.83 5.22; C26 6.61 3.67 2.50; O27 7.65 3.33 2.92; C28 5.15 6.22 2.19; O29 5.69 7.02 2.88; Cl30 2.36 4.54 2.37; Cl31 3.79 1.24 2.25; Ru(s) 0.22 -0.13 -0.90; Al(s) 0.24 -2.37 0.00; Al(s) 0.24 2.10 0.22; Al(s) -2.03 -0.15 0.16; Al(s) 2.47 -0.10 0.04; Al(s) 4.48 6.25 0.14; Al(s) 6.59 4.09 0.03; Al(s) 4.43 1.93 0.14; Al(s) 2.32 4.12 0.11"}}, "notes": ["Whatever has over nine atoms other than H is in a wider cell than the rest. Each energy is taken against its own cell's clean slab."], "doubts": ["Some of these results are doubtful; see the notes after them."], "notes_on_the_results": {"doubts": ["Al(C2H5)3Cl* has a pose 0.18 eV lower in rev-vdW-DF2 that counts as broken, though its Al–C distance is only 2.81 Å, so its energy depends on where a bond is taken to end."]}, "run_times": ["a search for a fragment's poses with the learned potential PET-MAD (148 atoms): 2,093 s on 16 vCPUs (AMD EPYC).", "a search for a step's saddles with the learned potential PET-MAD (157 atoms): 4,726 s on 16 vCPUs (AMD EPYC).", "rev-vdW-DF2 search for a saddle and its ends in our DFT code, with the learned potential PET-MAD choosing the steps, 2 runs (157 atoms): 1,801 to 4,604 s each on 16 vCPUs (AMD EPYC, Intel Xeon).", "rev-vdW-DF2 relaxation of a slab in our DFT code (126 atoms): 84 s on 16 vCPUs (AMD EPYC).", "rev-vdW-DF2 single point on a slab in our DFT code, with a search for lower electronic states, 3 runs (126 to 157 atoms): 52 to 543 s each on 16 vCPUs (AMD EPYC).", "r²SCAN+rVV10 single point on a slab in our DFT code, with a search for lower electronic states, 2 runs (126 to 157 atoms): 325 to 831 s each on 16 vCPUs (AMD EPYC, Intel Xeon).", "optB88-vdW single point on a slab in our DFT code, with a search for lower electronic states, 2 runs (126 to 157 atoms): 91 to 97 s each on 16 vCPUs (AMD EPYC).", "RPBE single point on a slab in our DFT code, with a search for lower electronic states, 2 runs (126 to 157 atoms): 63 to 222 s each on 16 vCPUs (AMD EPYC, Intel Xeon).", "searches for saddles and their ends with a learned potential, and not DFT (157 atoms): 38 s on one shared H100.", "rev-vdW-DF2 force constants of an adsorbate by finite differences in our DFT code, 6 runs (157 atoms): 805 to 2,685 s each on 16 vCPUs (AMD EPYC, Intel Xeon)."]}